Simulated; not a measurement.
{"formula": "LiNb3O8", "space_group": "P2_1/c", "property": "relaxed structure and ground state", "method": {"name": "revPBE+D3", "program": "dft", "in_general": "The crystal is relaxed with density functional theory in a plane-wave PAW code, using revPBE+D3, with spin. That is revPBE, a GGA functional, with the D3(BJ) correction for dispersion forces. DFT starts from a learned potential's guess (PET-MAD or PET-OMat) where that lies near the starting structure, and from the starting structure too where the guess goes far. A few collinear magnetic orders are tried wherever a moment survives, and the relaxation keeps the starting symmetry unless such an order lowers it. All this is at 0 K, for perfectly ordered crystals, without zero-point energy, spin–orbit coupling or a Hubbard U."}, "structure": {"cell": {"a": 7.486, "b": 5.018, "c": 15.296, "beta": 107.21}, "sites": [["Li", "4e", 0.2407, 0.243, 0.0799], ["Nb", "4e", 0.0202, 0.7436, 0.1647], ["Nb", "4e", 0.2505, 0.7472, 0.4266], ["Nb", "4e", 0.4893, 0.2335, 0.3311], ["O", "4e", 0.003, 0.0657, 0.0979], ["O", "4e", 0.0863, 0.5809, 0.7838], ["O", "4e", 0.1476, 0.0701, 0.4526], ["O", "4e", 0.2372, 0.5943, 0.1553], ["O", "4e", 0.2777, 0.0786, 0.8446], ["O", "4e", 0.3525, 0.5991, 0.5397], ["O", "4e", 0.4113, 0.0691, 0.2169], ["O", "4e", 0.4625, 0.5774, 0.9006]], "relaxed_in": "revPBE+D3", "starting_structure": "a measured one from the Crystallography Open Database", "before_relaxation": {"space_group": "P2_1/c", "cell": {"a": 7.457, "b": 5.033, "c": 15.262, "beta": 107.34}, "sites": [["Li", "4e", 0.2403, 0.2327, 0.0799], ["Nb", "4e", 0.0167, 0.7424, 0.1646], ["Nb", "4e", 0.2508, 0.7451, 0.4249], ["Nb", "4e", 0.4917, 0.2304, 0.3315], ["O", "4e", 0.0005, 0.0598, 0.0989], ["O", "4e", 0.0852, 0.5886, 0.7843], ["O", "4e", 0.1472, 0.0613, 0.4515], ["O", "4e", 0.2354, 0.6, 0.1558], ["O", "4e", 0.2775, 0.0855, 0.8449], ["O", "4e", 0.3551, 0.6077, 0.5389], ["O", "4e", 0.4154, 0.0674, 0.2183], ["O", "4e", 0.4625, 0.5796, 0.8994]]}}, "values": {"volume_Å3_per_atom": 11.44, "density_g_per_cm3": 5.01, "formation_energy_eV_per_atom": -2.518, "band_gap_eV": 3.22, "least_direct_gap_eV": 3.26, "magnetic_order": "none"}, "measured": ["Measured at an unlisted temperature: a = 7.457 Å, b = 5.033 Å, c = 15.262 Å and β = 107.34° (Acta Chemica Scandinavica, 1971; COD 9015591). The relaxed volume is 0.4% larger. In the measured cell, the relaxed fractional coordinates put every atom within 0.06 Å of its measured place."], "notes_on_the_results": {"notes": ["Relaxed LiNb₃O₈: space group P2_1/c, 48 atoms in the primitive cell, 11.44 Å³ per atom, 5.01 g/cm³", "Neighbours: Li has 6 O at 2.08 to 2.33 Å [LiO₆ octahedron, uneven bonds, angles 77 to 105°]. Nb1 has 6 O (5 at 1.83 to 2.07 and 1 at 2.37 Å) [NbO₆ octahedron, uneven bonds, angles 75 to 106°]. Nb2 and Nb3 have 6 O at 1.83 to 2.33 Å [NbO₆ octahedron, uneven bonds, angles 75 to 106°]. O1, O3 and O7 have 2 Nb at 1.86 to 2.06 Å and 1 Li at 2.08 to 2.28 Å. O2 and O5 have 3 Nb (2 at 1.91 to 2.11 and 1 at 2.33 to 2.37 Å, the nearest two 133 to 134° apart). O4 and O6 have 2 Nb (1 at 1.83 and 1 at 2.11 to 2.15 Å) and 1 Li at 2.08 to 2.11 Å. O8 has 2 Nb at 1.93 and 1.96 Å (134° apart) and 1 Li at 2.33 Å. The shortest Li–Nb distance is 3.22 Å and Nb–Nb 3.25 Å.", "Formation energy: −2.518 eV per atom, from bcc Li (space group Im-3m), bcc Nb (space group Im-3m) and O₂ molecules.", "Magnetism: no moments survive from a start with parallel spins.", "Band gap (revPBE+D3): 3.22 eV, indirect, from the zone-boundary point k = (0.5, 0, 0) to a point near k = (0, 0.29, 0). The least direct gap is 3.26 eV, at Γ. Here k is in the reciprocal axes of the conventional cell."]}, "run_times": {"this_calculation": ["The learned potential PET-MAD, first guess at the structure, which DFT may not use (48 atoms): 13 s on 4 vCPUs (Intel Xeon).", "revPBE+D3 single point, 2 runs (48 atoms): 12 s (18 k-points, spin-polarised) and 20 s (80 k-points) on 16 vCPUs.", "revPBE+D3 relaxation (48 atoms, 18 k-points, 7 steps): 15 s on 16 vCPUs (AMD EPYC).", "revPBE+D3 single point with band energies, 3 runs (48 atoms, 18 k-points): from 17 s (bands at 56 k-points) to 28 s (bands at 34 k-points) on 16 vCPUs, summing to 71 s.", "s-dftd3, D3 dispersion energies at several volumes (48 atoms): 1 s on 4 vCPUs (AMD EPYC).", "Together these used 32 vCPU-minutes."]}}